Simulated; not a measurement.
{"formula": "PrSbO4", "space_group": "P2_1/c", "property": "infrared spectrum", "method": {"name": "r²SCAN, from the harmonic vibrations at Γ and the Born charges", "program": "our DFT code", "known_error": "In our tests of r²SCAN on 200 measured infrared and Raman lines of 41 crystals, half of the frequencies were within 1.6% and nine in ten within 7%, soft ones worst, but no intensity was compared with a measurement; none of those tests used our PAW files with 4f in the core."}, "notes": ["By symmetry, the optical modes are 18Ag + 18Bg, seen in Raman spectra alone; and 17Au + 16Bu, seen in infrared spectra alone.", "Only a few kinds of bond are examined in naming a mode's motion, so it may also stretch others.", "The lines are at their harmonic, transverse frequencies. Stability away from Γ wasn't calculated. Intensities are areas, averaged over directions and for a mole of the formula as it's written. A relative one has the largest as 100, and is null where symmetry forbids the line. Brackets give the direction of the field that is absorbed. Only the main shares of the kinetic energy are given.", "The values leave out spin–orbit coupling.", "The remaining notes are on the crystal's structure and ground state.", "Pr is calculated as trivalent, with its 4f electrons held in the core, so their moment and levels are left out. Its PAW file is pslibrary's, regenerated with an added f projector that was set by agreement with VASP.", "Pr's filled 4f level can really lie above the anions' bands, and narrow the gap greatly.", "The gap in r²SCAN is usually too narrow, unless a real 4f level lies inside it.", "The ground state's values with spin–orbit coupling are our DFT code's without it, plus the changes that VASP finds in r²SCAN, since our DFT code can't add it with our PAW files that hold 4f electrons in the core."], "caution": "The crystal's structure or ground state is in some doubt; see the notes after the results.", "values": {"infrared_active_lines": 33, "strongest_line_cm-1": 343, "its_intensity_km_per_mol": 843, "total_intensity_km_per_mol": 5010, "highest_polar_longitudinal_frequency_cm-1": 773, "lines": [{"frequency_cm-1": 63, "symmetry": "Bg", "relative_intensity": null, "raman_active": true, "kinetic_energy": "Pr 80%"}, {"frequency_cm-1": 85, "symmetry": "Au (∥ b)", "relative_intensity": 0, "raman_active": false, "kinetic_energy": "Pr 88%"}, {"frequency_cm-1": 97, "symmetry": "Ag", "relative_intensity": null, "raman_active": true, "kinetic_energy": "Pr 55%, Sb 36%"}, {"frequency_cm-1": 102, "symmetry": "Ag", "relative_intensity": null, "raman_active": true, "kinetic_energy": "Pr 88%"}, {"frequency_cm-1": 103, "symmetry": "Bg", "relative_intensity": null, "raman_active": true, "kinetic_energy": "O 36%, Sb 33%, Pr 31%"}, {"frequency_cm-1": 110, "symmetry": "Bu (⊥ b)", "relative_intensity": 17, "raman_active": false, "kinetic_energy": "Pr 46%, O 35%, Sb 19%"}, {"frequency_cm-1": 137, "symmetry": "Ag", "relative_intensity": null, "raman_active": true, "kinetic_energy": "Pr 93%"}, {"frequency_cm-1": 142, "symmetry": "Bu (⊥ b)", "relative_intensity": 0, "raman_active": false, "kinetic_energy": "Pr 92%"}, {"frequency_cm-1": 146, "symmetry": "Bu (⊥ b)", "relative_intensity": 10, "raman_active": false, "kinetic_energy": "Pr 54%, Sb 32%"}, {"frequency_cm-1": 147, "symmetry": "Bg", "relative_intensity": null, "raman_active": true, "kinetic_energy": "Pr 51%, Sb 37%"}, {"frequency_cm-1": 150, "symmetry": "Ag", "relative_intensity": null, "raman_active": true, "kinetic_energy": "Sb 60%, Pr 28%"}, {"frequency_cm-1": 150, "symmetry": "Au (∥ b)", "relative_intensity": 13, "raman_active": false, "kinetic_energy": "O 53%, Pr 35%"}, {"frequency_cm-1": 158, "symmetry": "Ag", "relative_intensity": null, "raman_active": true, "kinetic_energy": "Sb 64%, O 21%"}, {"frequency_cm-1": 167, "symmetry": "Au (∥ b)", "relative_intensity": 4, "raman_active": false, "kinetic_energy": "O 69%, Sb 26%"}, {"frequency_cm-1": 168, "symmetry": "Bg", "relative_intensity": null, "raman_active": true, "kinetic_energy": "O 47%, Pr 39%"}, {"frequency_cm-1": 180, "symmetry": "Ag", "relative_intensity": null, "raman_active": true, "kinetic_energy": "Sb 53%, O 41%"}, {"frequency_cm-1": 190, "symmetry": "Bg", "relative_intensity": null, "raman_active": true, "kinetic_energy": "O 47%, Pr 39%"}, {"frequency_cm-1": 191, "symmetry": "Au (∥ b)", "relative_intensity": 0, "raman_active": false, "kinetic_energy": "Pr 87%"}, {"frequency_cm-1": 211, "symmetry": "Au (∥ b)", "relative_intensity": 3, "raman_active": false, "kinetic_energy": "O 41%, Sb 37%, Pr 22%"}, {"frequency_cm-1": 213, "symmetry": "Bu (⊥ b)", "relative_intensity": 3, "raman_active": false, "kinetic_energy": "O 79%, Sb 16%"}, {"frequency_cm-1": 213, "symmetry": "Ag", "relative_intensity": null, "raman_active": true, "kinetic_energy": "O 87%"}, {"frequency_cm-1": 221, "symmetry": "Au (∥ b)", "relative_intensity": 0, "raman_active": false, "kinetic_energy": "O 70%, Sb 29%"}, {"frequency_cm-1": 225, "symmetry": "Bu (⊥ b)", "relative_intensity": 7, "raman_active": false, "kinetic_energy": "Sb 52%, O 48%"}, {"frequency_cm-1": 229, "symmetry": "Bg", "relative_intensity": null, "raman_active": true, "kinetic_energy": "Sb 57%, O 31%"}, {"frequency_cm-1": 268, "symmetry": "Bg", "relative_intensity": null, "raman_active": true, "kinetic_energy": "Sb 39%, O 32%, Pr 29%"}, {"frequency_cm-1": 270, "symmetry": "Bu (⊥ b)", "relative_intensity": 15, "raman_active": false, "kinetic_energy": "O 77%, Sb 21%"}, {"frequency_cm-1": 276, "symmetry": "Au (∥ b)", "relative_intensity": 17, "raman_active": false, "kinetic_energy": "Sb 52%, O 45%"}, {"frequency_cm-1": 276, "symmetry": "Ag", "relative_intensity": null, "raman_active": true, "kinetic_energy": "O 86%"}, {"frequency_cm-1": 291, "symmetry": "Bg", "relative_intensity": null, "raman_active": true, "kinetic_energy": "O 66%, Sb 23%"}, {"frequency_cm-1": 297, "symmetry": "Bu (⊥ b)", "relative_intensity": 10, "raman_active": false, "kinetic_energy": "O 70%, Sb 27%"}, {"frequency_cm-1": 304, "symmetry": "Bu (⊥ b)", "relative_intensity": 22, "raman_active": false, "kinetic_energy": "O 84%"}, {"frequency_cm-1": 304, "symmetry": "Ag", "relative_intensity": null, "raman_active": true, "kinetic_energy": "O 93%"}, {"frequency_cm-1": 312, "symmetry": "Au (∥ b)", "relative_intensity": 18, "raman_active": false, "kinetic_energy": "Sb 53%, O 36%"}, {"frequency_cm-1": 333, "symmetry": "Au (∥ b)", "relative_intensity": 0, "raman_active": false, "kinetic_energy": "O 94%"}, {"frequency_cm-1": 334, "symmetry": "Bg", "relative_intensity": null, "raman_active": true, "kinetic_energy": "O 90%"}, {"frequency_cm-1": 343, "symmetry": "Bu (⊥ b)", "relative_intensity": 100, "raman_active": false, "kinetic_energy": "O 89%"}, {"frequency_cm-1": 350, "symmetry": "Ag", "relative_intensity": null, "raman_active": true, "kinetic_energy": "O 92%"}, {"frequency_cm-1": 365, "symmetry": "Ag", "relative_intensity": null, "raman_active": true, "kinetic_energy": "O 77%, Sb 19%"}, {"frequency_cm-1": 366, "symmetry": "Au (∥ b)", "relative_intensity": 31, "raman_active": false, "kinetic_energy": "O 80%, Sb 20%"}, {"frequency_cm-1": 374, "symmetry": "Bg", "relative_intensity": null, "raman_active": true, "kinetic_energy": "O 91%"}, {"frequency_cm-1": 374, "symmetry": "Ag", "relative_intensity": null, "raman_active": true, "kinetic_energy": "O 93%"}, {"frequency_cm-1": 399, "symmetry": "Bu (⊥ b)", "relative_intensity": 45, "raman_active": false, "kinetic_energy": "O 88%"}, {"frequency_cm-1": 404, "symmetry": "Au (∥ b)", "relative_intensity": 24, "raman_active": false, "kinetic_energy": "O 97%"}, {"frequency_cm-1": 421, "symmetry": "Bg", "relative_intensity": null, "raman_active": true, "kinetic_energy": "O 81%, Sb 18%"}, {"frequency_cm-1": 427, "symmetry": "Bu (⊥ b)", "relative_intensity": 29, "raman_active": false, "kinetic_energy": "O 97%"}, {"frequency_cm-1": 435, "symmetry": "Bg", "relative_intensity": null, "raman_active": true, "kinetic_energy": "O 91%"}, {"frequency_cm-1": 440, "symmetry": "Au (∥ b)", "relative_intensity": 15, "raman_active": false, "kinetic_energy": "O 93%"}, {"frequency_cm-1": 450, "symmetry": "Ag", "relative_intensity": null, "raman_active": true, "kinetic_energy": "O 98%"}, {"frequency_cm-1": 450, "symmetry": "Bg", "relative_intensity": null, "raman_active": true, "kinetic_energy": "O 87%"}, {"frequency_cm-1": 470, "symmetry": "Au (∥ b)", "relative_intensity": 37, "raman_active": false, "kinetic_energy": "O 94%"}, {"frequency_cm-1": 487, "symmetry": "Ag", "relative_intensity": null, "raman_active": true, "kinetic_energy": "O 94%"}, {"frequency_cm-1": 510, "symmetry": "Bu (⊥ b)", "relative_intensity": 31, "raman_active": false, "kinetic_energy": "O 92%"}, {"frequency_cm-1": 529, "symmetry": "Ag", "relative_intensity": null, "raman_active": true, "kinetic_energy": "O 97%", "motion": "stretches Sb–O"}, {"frequency_cm-1": 532, "symmetry": "Bg", "relative_intensity": null, "raman_active": true, "kinetic_energy": "O 95%", "motion": "stretches Sb–O"}, {"frequency_cm-1": 550, "symmetry": "Bu (⊥ b)", "relative_intensity": 32, "raman_active": false, "kinetic_energy": "O 95%", "motion": "stretches Sb–O"}, {"frequency_cm-1": 559, "symmetry": "Bg", "relative_intensity": null, "raman_active": true, "kinetic_energy": "O 94%", "motion": "stretches Sb–O"}, {"frequency_cm-1": 563, "symmetry": "Au (∥ b)", "relative_intensity": 0, "raman_active": false, "kinetic_energy": "O 97%", "motion": "stretches Sb–O"}, {"frequency_cm-1": 595, "symmetry": "Bg", "relative_intensity": null, "raman_active": true, "kinetic_energy": "O 97%", "motion": "stretches Sb–O"}, {"frequency_cm-1": 610, "symmetry": "Au (∥ b)", "relative_intensity": 12, "raman_active": false, "kinetic_energy": "O 97%", "motion": "stretches Sb–O"}, {"frequency_cm-1": 648, "symmetry": "Ag", "relative_intensity": null, "raman_active": true, "kinetic_energy": "O 96%", "motion": "stretches Sb–O"}, {"frequency_cm-1": 657, "symmetry": "Bu (⊥ b)", "relative_intensity": 45, "raman_active": false, "kinetic_energy": "O 96%", "motion": "stretches Sb–O"}, {"frequency_cm-1": 674, "symmetry": "Ag", "relative_intensity": null, "raman_active": true, "kinetic_energy": "O 96%", "motion": "stretches Sb–O"}, {"frequency_cm-1": 675, "symmetry": "Au (∥ b)", "relative_intensity": 26, "raman_active": false, "kinetic_energy": "O 96%", "motion": "stretches Sb–O"}, {"frequency_cm-1": 677, "symmetry": "Bg", "relative_intensity": null, "raman_active": true, "kinetic_energy": "O 95%", "motion": "stretches Sb–O"}, {"frequency_cm-1": 693, "symmetry": "Bu (⊥ b)", "relative_intensity": 15, "raman_active": false, "kinetic_energy": "O 96%", "motion": "stretches Sb–O"}, {"frequency_cm-1": 718, "symmetry": "Ag", "relative_intensity": null, "raman_active": true, "kinetic_energy": "O 94%", "motion": "stretches Sb–O"}, {"frequency_cm-1": 738, "symmetry": "Bu (⊥ b)", "relative_intensity": 6, "raman_active": false, "kinetic_energy": "O 99%", "motion": "stretches Sb–O"}, {"frequency_cm-1": 753, "symmetry": "Au (∥ b)", "relative_intensity": 7, "raman_active": false, "kinetic_energy": "O 97%", "motion": "stretches Sb–O"}, {"frequency_cm-1": 756, "symmetry": "Bg", "relative_intensity": null, "raman_active": true, "kinetic_energy": "O 99%", "motion": "stretches Sb–O"}]}, "structure": {"cell": {"a": 7.696, "b": 5.564, "c": 7.724, "beta": 100.81}, "sites": [["Pr", "4e", 0.1532, 0.2262, 0.4014], ["Sb", "4e", 0.3361, 0.7322, 0.1999], ["O", "4e", 0.1212, 0.5246, 0.1735], ["O", "4e", 0.1721, 0.5052, 0.6321], ["O", "4e", 0.333, 0.6472, 0.9467], ["O", "4e", 0.4412, 0.0872, 0.7936]], "relaxed_in": "r²SCAN", "starting_structure": "a calculated one from the Materials Project"}, "ground_state": {"method": "r²SCAN", "program": "our DFT code", "energy_above_hull_meV_per_atom": 0, "magnetic_order_without_4f_moments": "none"}, "notes_on_the_results": {"notes": ["The Born charges, as means over directions and each element's atoms, are 4.08 for Pr, 4.99 for Sb and −2.27 for O. A line's dipole needn't follow from the mean Born charges, since their principal values run from −3.25 to −1.29 for O.", "The remaining notes are on the crystal's structure and ground state.", "Only estimates put some other structures of this formula higher, so one may still be lower. They rest partly on a stored DFT result in our DFT code's r²SCAN+rVV10, shifted by a fit to the scale of our DFT code's r²SCAN, and partly on a structure that a learned potential relaxed, and DFT didn't."]}, "run_times": {"this_property": ["Our DFT code, r²SCAN DFPT Γ-point phonons, permittivity and Born charges with their ground state (24 atoms, 32 k-points, 256-point k-mesh for the field's response in a reduced basis): 24 min on 16 vCPUs (Intel Xeon)."]}}